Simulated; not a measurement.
{"formula": "Rb2MnI6", "space_group": "Fm-3m", "property": "magnetic ground state among collinear orders", "method": {"name": "r²SCAN+U+rVV10 (U = 1.7 eV on Mn)", "program": "dft", "known_error": "On oxides and halides with a U in our tests, it told rightly whether a magnet has a net moment or is an antiferromagnet in 158 of 184, missed measured ordered moments by 0.3 μB on average, and gave an order to 10 of 11 that really have none. Its competing phases and elements may have used any of our builds. Put on one zero, their energies agreed within 0.13 meV per atom in nine of ten, but about one magnetic run in fifty ended in another state."}, "notes": ["The moments are spins alone, and a site's is that within a sphere whose radius is about 0.4 of its atom's shortest bond.", "The values with spin–orbit coupling rest on a further run, with no atom moved and the spins started along c. All the others leave it out.", "The polarisation is averaged over about 0.1 eV.", "Moments that are too large can reverse the polarisation's sign, as they do in iron."], "caution": "Some of these results are doubtful; see the notes after them.", "structure": {"cell": {"a": 11.181}, "sites": [["Rb", "8c", 0.25, 0.25, 0.25], ["Mn", "4a", 0, 0, 0], ["I", "24e", 0.2468, 0, 0]], "relaxed_in": "r²SCAN+U+rVV10 (U = 1.7 eV on Mn)", "starting_structure": "a calculated one from the Alexandria database"}, "values": {"magnetic_order": "ferromagnetic", "kind_of_order_is_decided_in_this_method": false, "net_moment_μB_per_formula_unit": 3.09, "magnetisation_T": 0.1, "site_moments_μB": {"Mn": 4.13, "I": -0.14}, "spin_polarisation_at_fermi_level_percent": 50, "with_spin_orbit": {"sizes_of_spin_moments_μB": {"Mn": 4.16}, "net_spin_moment_μB_per_formula_unit": 3.44}, "without_it_on_the_same_k_points": {"sizes_of_spin_moments_μB": {"Mn": 4.13}, "net_spin_moment_μB_per_formula_unit": 3.36}, "list_of_orders": [{"order": "parallel spins", "energy_meV_per_magnetic_atom": 0}, {"order": "spins opposed in 1/4 of the Mn–Mn pairs at 7.90 Å", "energy_meV_per_magnetic_atom": 2.1}, {"order": "spins opposed in half of the Mn–Mn pairs at 7.90 Å", "energy_meV_per_magnetic_atom": 36}, {"order": "spins opposed in 2/3 of the Mn–Mn pairs at 7.90 Å", "energy_meV_per_magnetic_atom": 40}]}, "ground_state": {"method": "r²SCAN+U+rVV10", "program": "dft", "energy_above_hull_meV_per_atom": 81}, "notes_on_the_results": {"notes": ["By their coarse meshes of k-points, the list's energies can be several meV off.", "The magnetic order is undecided, since the orders that were compared may have ended in different structures or states. The values are for the one that ends lowest.", "This is the lowest state found from eight collinear starts. The list's distances and energies, per Mn, are from rougher runs with fewer k-points, on the structure relaxed from parallel spins. With the two compared states relaxed and with the full k-points, the best other state lies 18.7 meV per Mn higher.", "The spins lie far apart for so large a coupling. So the final difference probably comes from a distortion or a state that only one of the orders reached.", "The electrons with a U may settle in several states, and this is the lowest that a search found in this cell.", "The minority spin has a gap of 2.78 eV, with the Fermi level within 0.05 eV of its lower edge.", "The crystal comes out as a metal with its U, which suits insulators: a U favours moments, and an order of charges or orbitals that would open a gap can be missed."]}}